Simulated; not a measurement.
{"formula": "HgSnAs2", "space_group": "I-42d", "property": "Mössbauer parameters", "of": {"nucleus": "119Sn"}, "method": {"name": "r²SCAN+rVV10", "program": "dft", "known_error": "These runs use's own PAW data, which differ from the ground state's."}, "notes": ["The parameters are for atoms at rest. Velocities are for the γ ray of 23.87 keV. The splitting has the sign of eQVzz, for the excited level's tabulated quadrupole moment Q of −132 mb (Stone, IAEA, INDC(NDS)-0833, 2021).", "The isomer shift is against CaSnO₃ or SnO₂, from the density at the nucleus by a straight line that is fitted to the measured shifts of 27 sites. How well it ranks similar crystals hasn't been tested.", "Spin–orbit coupling is left out, which can move the gradients at and beside Hg and Sn. In our tests it moved some heavy elements' by next to nothing, and Bi's in Bi₂Se₃ by over half."], "caution": "The crystal's structure or ground state is in some doubt; see the notes after the results.", "structure": {"cell": {"a": 6.12, "c": 11.998}, "sites": [["Hg", "4a", 0, 0, 0], ["Sn", "4b", 0, 0, 0.5], ["As", "8d", 0.2527, 0.25, 0.125]], "relaxed_in": "r²SCAN+rVV10", "starting_structure": "a calculated one, made by putting other elements into a structure from the Materials Project or the Crystallography Open Database and relaxing it with the learned potential PET-OMat"}, "values": {"sites": {"Sn": {"isomer_shift_mm_per_s": 1.87, "quadrupole_splitting_mm_per_s": 0.01, "Vzz_1e21_V_per_m2": -0.139, "asymmetry": 0, "Vzz_axis": "along c"}}}, "ground_state": {"method": "r²SCAN+rVV10", "program": "dft", "energy_above_hull_meV_per_atom": 18, "magnetic_order": "none"}, "notes_on_the_results": {"notes": ["By Löwdin's projections in the DFT code, Sn's valence shell holds 1.32 s and 2.20 p electrons, of which the p orbital along the axis of Vzz holds 0.74 electrons, and the two across it 0.73 each on average. These counts move charge from anions to cations, so they compare only between sites with like neighbours, and to about 0.03 electron. In our tests an imbalance of under 0.2 electron followed the gradient poorly. In a few test crystals an s electron was worth about +3.6 mm/s of shift, and a p electron −0.4.", "The remaining notes are on the crystal's structure and ground state.", "The ground state's bands, in r²SCAN+rVV10, touch or overlap only slightly, and that functional can close a real gap."]}, "run_times": {"this_property": ["r²SCAN+rVV10 single point with electric field gradients (8 atoms, 2,025 k-points): 11 min on 4 vCPUs (Intel Xeon).", "r²SCAN+rVV10 single point with electric field gradients on a coarser k-mesh as a check (8 atoms, 864 k-points): 2.0 min on 4 vCPUs (Intel Xeon).", "r²SCAN+rVV10 single point (8 atoms, 200 k-points): 28 s on 4 vCPUs (AMD EPYC).", "Together these used 55 vCPU-minutes."]}}